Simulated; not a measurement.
{"formula": "AgSbF6", "space_group": "Ia-3", "property": "point defect", "of": {"defect": "interstitial F"}, "method": {"name": "r²SCAN supercell at one k-point, searched from several starting structures in PBEsol, corrected for its size, and set against HSE06's band edges", "program": "VASP 6.6.1, with our DFT code for the band edges and the permittivity, and pydefect 0.10.1 for the correction", "known_error": "This sort of defect wasn't checked systematically, but donors' levels deeper than 0.1 eV were 0.4 eV from measured ones on average, and anion vacancies' 0.6 eV, and localised holes were up to 0.8 eV too deep; formation energies were 0.5 eV off for Schottky and Frenkel pairs, nearly all in halides, and a like calculation of neutral oxygen vacancies was 0.8 eV off."}, "notes": ["Only its likeliest places were calculated, so a lower one may have been missed. Only the nearest neighbours are listed, so longer bonds may be left out. HSE06 often makes so wide a gap too narrow, by a few tenths of an eV or, in the widest, by over 2 eV, so levels may lie further from one edge or both than is given, and one just inside the true gap may be missed. The edges' error also passes into the formation energies of charged states, and of those with a shallow or localised carrier.", "The remaining notes are on the crystal's structure and ground state.", "r²SCAN puts Cu's and Ag's filled d levels too high, so such a compound's gap is typically 1 to 2 eV too narrow, and can close.", "With spin–orbit coupling a gap in r²SCAN is usually too narrow, so it needn't be nearer the real one than the gap without."], "caution": "Some of these results are doubtful; see the notes after them.", "values": {"host_band_gap_eV": 3.73, "stable_charges": [0, -1], "further_charges_may_be_stable": true, "transition_levels": [{"charges": "0/-1", "above_valence_band_eV": 1.79, "below_conduction_band_eV": 1.94, "kind": "hole localised at the defect"}], "formation_energy_with_fermi_level_at_valence_band_top_eV": {"0": 0.45, "-1": 2.23}, "formation_energy_with_fermi_level_in_mid_gap_eV": 0.37, "growth_for_these_energies": {"favours_the_defect": "most", "chemical_potentials_from_elements_at_0_K_eV": {"F": -1.09}, "in_equilibrium_with": ["solid Ag₃Sb₄F₂₄ from the Materials Project", "solid AgF₂ from the Materials Project"]}, "opposite_growth": {"chemical_potentials_from_elements_at_0_K_eV": {"F": -2.64}, "in_equilibrium_with": ["elemental Ag", "solid Sb₂F₇ from the Materials Project"], "adds_to_formation_energy_eV": 1.55}, "unpaired_electrons": {"0": 1, "-1": 0}, "capture_of_a_carrier": {"charge_before": 0, "captures": "electron", "zero_phonon_line_eV": 1.94, "relaxation_energy_eV": 1.31, "mean_phonon_energy_meV": 46, "huang_rhys_factor": null, "classical_barrier_to_nonradiative_capture_eV": 0.08, "emission_peak_if_radiative_eV": null, "emission_width_at_300_K_eV": null}}, "structure": {"cell": {"a": 9.72}, "sites": [["Ag", "8a", 0, 0, 0], ["Sb", "8b", 0.25, 0.25, 0.25], ["F", "48e", 0.1039, 0.1361, 0.3118]], "relaxed_in": "r²SCAN", "starting_structure": "a measured one from the Crystallography Open Database"}, "ground_state": {"method": "r²SCAN", "program": "our DFT code", "energy_above_hull_meV_per_atom": 0, "magnetic_order": "none"}, "notes_on_the_results": {"notes": ["From another starting structure this defect rearranged the whole cell, so a lower form exists, its energies are upper limits, and its levels may be wrong.", "Charges from +1 to −1 were calculated, in a supercell of 64 atoms whose images lie 9.7 Å apart. There, at one mean-value k-point, away from Γ, VASP relaxed ten defect structures with PBEsol, and then, with r²SCAN, the best at each charge that the defect held. A relaxation stops, often at its first step in the second functional, once it is predicted to gain under 4 meV more in the first or 8 meV in the second, and that gain is counted. One that runs out of steps may have up to 50 meV left. The size correction (after Kumagai and Oba) uses a static permittivity taken as 10.2. In our DFT code's perturbation theory with r²SCAN a polar vibration is too near zero in frequency to fix the permittivity, and that vibration is taken as real and very soft.", "Aligned by the mean electrostatic potential, HSE06's valence-band top lies 1.08 eV below r²SCAN's, and its conduction-band bottom 0.55 eV above r²SCAN's, whose gap is 2.10 eV with the supercell's settings. These values leave out spin–orbit coupling, which narrows the ground state's gap by 0.15 eV. Unless it is said below, a deep level stays put while those edges move, so its depth changes by that edge's shift.", "At the level (0/−1) the hole is localised on a single Ag (one with 5 F neighbours). Its energy is taken from the orbital that it empties, in the distorted cell with that orbital filled, since r²SCAN would spread it out, and moves with the valence-band top from r²SCAN to HSE06. It isn't known whether the defect can turn positive, since no starting structure put a second hole into the first one's distortion.", "At a charge of −1, it has 1 Sb at 2.00 Å, 2 F at 2.29 to 2.33 Å and 1 Ag at 2.36 Å, and 2 F atoms have moved 0.8 Å away from it. At a charge of 0 the defect has the localised hole. 78% of its orbital is on one Ag, with 9% on one F nearby. The Ag's 5 bonds to F, of 2.36 to 2.55 Å, change by between −0.29 and +0.24 Å. The Ag moves 0.51 Å relative to those neighbours.", "From its element at 0 K, whatever else that would form, it costs 1.09 eV less.", "At a charge of 0 the defect can capture an electron from the conduction-band bottom, which frees 1.94 eV. The atoms then move, by 7.4 amu^½ Å in mass-weighted distance, and give 1.31 eV to phonons, so the emission peaks at 0.63 eV. Of that relaxation, 0.52 eV is the correction for the cell's size, mostly for the ions' polarisation beyond it. The motion and its forces are only those within the cell. By the forces that set off that motion, the phonons' mean energy is 46 meV, and so the Huang–Rhys factor is 28. That makes the band 0.58 eV wide at half its height in the cold, and 0.69 eV at 300 K. The two states' parabolas cross 0.08 eV up, which is the classical barrier to capture without light. Any error in HSE06's gap passes into these energies. Stiff modes rule the phonons' mean energy, and far softer ones the atoms' motion, so that Huang–Rhys factor can't be trusted. By these energies so much of what the capture frees goes to phonons that it would hardly give light, so its peak and width are only for information. The electron is taken from its band's edge, though by this method it first traps itself in this crystal, by 0.32 eV, which would lower the zero-phonon line by as much. In our tests in GaN, this method's emission peaks were 0.15 to 0.9 eV too low.", "At a charge of +1 at least one starting structure didn't settle, or rearranged the whole cell, and is left out.", "By this method a hole also traps itself in the perfect crystal, by 0.94 eV, so no more than the rest of its depth binds it to the defect.", "F₂ is taken as no richer than at 1000 K and 1 bar, and all else is at 0 K. With the Fermi level less than 1.50 eV below the conduction-band bottom its energy is below zero, so it would form until it had pushed the Fermi level back.", "The remaining notes are on the crystal's structure and ground state.", "Learned potentials relaxed some other structures of this formula and put them higher, and DFT didn't calculate them, so one may still be lower.", "The ground state's band edges weren't searched for again with spin–orbit coupling, so its gap with that may be too wide."]}, "run_times": {"this_property": ["Our DFT code, r²SCAN single point (32 atoms, 5×5×5 k-mesh): 13 s on 16 vCPUs (Intel Xeon).", "Our DFT code, HSE06 single point (32 atoms, 3×3×3 k-mesh): 46 s on 16 vCPUs (Intel Xeon).", "Our DFT code, r²SCAN single point with band energies (32 atoms, 4×4×4 k-mesh, bands at 4 k-points): 21 s on 4 vCPUs (Intel Xeon).", "Our DFT code, r²SCAN DFPT Γ-point phonons, permittivity and Born charges with their ground state (32 atoms, 32 k-points, further k-points of its own for the field's response): 2.2 min on 16 vCPUs (AMD EPYC).", "pydefect, finite-size charge corrections, 17 runs: 2 to 4 s each on 4 vCPUs (AMD EPYC), summing to 38 s.", "Its runs, timed or not, include those on the perfect crystal, and any on an element, but not those behind its hull of competing phases."]}}